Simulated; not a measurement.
{"formula": "K3LaCl6", "space_group": "P2_1/c", "property": "effective masses", "method": {"name": "r²SCAN+rVV10 without spin–orbit coupling or phonons, as the bare bands' conductivity masses, averaged over each edge's carriers at 300 K", "program": "The DFT code and BoltzTraP2 26.3.1"}, "notes": ["A carrier's mass is the harmonic mean over directions.", "The distance to the next band is the least at one k-point, among the states within 0.1 eV of the edge.", "A density-of-states mass gives the effective density of states at 300 K, and can lie under the conductivity mass where a band isn't parabolic.", "Values are capped at 50 mₑ. A heavier mass is only rough, and the interpolation's noise can make it far too light.", "Coordinates of k are in the reciprocal axes of the conventional cell.", "The remaining notes are on the crystal's structure and ground state.", "The gap of a halide in r²SCAN+rVV10 is typically 25 to 35% too narrow, by our tests."], "caution": "Some of these results are doubtful; see the notes after them.", "structure": {"cell": {"a": 7.396, "b": 8.038, "c": 12.614, "beta": 122.54}, "sites": [["K", "2a", 0, 0, 0], ["K", "4e", 0.206, 0.0834, 0.7399], ["La", "2d", 0.5, 0, 0.5], ["Cl", "4e", 0.1345, 0.1768, 0.4407], ["Cl", "4e", 0.2494, 0.7114, 0.4171], ["Cl", "4e", 0.4067, 0.0682, 0.2591]], "relaxed_in": "r²SCAN+rVV10", "starting_structure": "a calculated one from the Alexandria database"}, "values": {"electron_mass_mₑ": "over 50", "electron_masses_by_direction_mₑ": {"along a": "over 50", "normal to the ab plane": "over 50", "along b": "over 50"}, "electron_density_of_states_mass_mₑ": 39, "effective_density_of_conduction_states_at_300_K_per_cm3": 6.1e+21, "conduction_bottom_at": "zone-boundary point k = (0.5, 0.5, 0)", "distance_to_the_next_conduction_band_eV": 0.0, "hole_mass_mₑ": 17, "hole_masses_by_direction_mₑ": {"at 2° from the normal to the ab plane": 7.4, "along b": 42, "at 2° from a": 45}, "hole_density_of_states_mass_mₑ": 19, "effective_density_of_valence_states_at_300_K_per_cm3": 2.1e+21, "valence_top_at": "zone-boundary point k = (0.5, 0, 0)", "distance_to_the_next_valence_band_eV": 0.0}, "ground_state": {"method": "r²SCAN+rVV10", "program": "dft", "energy_above_hull_meV_per_atom": 52, "magnetic_order": "none"}, "notes_on_the_results": {"notes": ["The conduction band comes within 0.02 eV of its bottom at the zone-boundary point k = (0.5, 0, 0) too.", "Electrons, whose edge lies at the zone-boundary point k = (0.5, 0.5, 0): 620 mₑ along a, 3700 normal to the ab plane and 4200 along b, with a harmonic mean of 1400. Their band comes within 0.02 eV of that edge at the zone-boundary point k = (0.5, 0, 0), where the gap counts as direct. Their density-of-states mass, with all bands and valleys, is 38.8 mₑ. Two bands meet at the edge, to within 5 meV.", "The remaining notes are on the crystal's structure and ground state.", "Learned potentials relaxed some other structures of this formula and put them higher, and DFT didn't calculate them, so one may still be lower."], "on_the_method": {"known_error": "We have no test on bands as narrow as its electrons' and holes', whose masses depend strongly on the functional, and whose real carriers often hop as small polarons."}}, "run_times": {"this_property": ["r²SCAN+rVV10 single point with band energies, 5 runs (20 atoms, 18 k-points): from 11 s (bands at 29 k-points) to 69 s (bands at 320 k-points) on 16 vCPUs, summing to 3.0 min.", "r²SCAN+rVV10 single point with band energies (20 atoms, 18 k-points, bands at 2 k-points): 18 s on 4 vCPUs (Intel Xeon).", "BoltzTraP2, band interpolation and Boltzmann transport (20 atoms, 32 bands, 221 irreducible k-points): 9 s on 4 vCPUs (AMD EPYC).", "Together these used 50 vCPU-minutes."]}}